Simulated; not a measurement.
{"formula": "AgIn2SbTe2", "space_group": "I-4m2", "property": "Raman spectrum", "method": {"name": "harmonic modes at Γ, from force constants by displacements in r²SCAN+rVV10, and Born charges and Raman tensors by perturbation theory in r²SCAN, with Placzek's formula for a powder's areas at 532 nm and 300 K, off resonance", "program": "The DFT code, with our own scripts for the modes, their symmetries and their areas", "known_error": "In our tests on 40 insulators, half of 110 measured Raman lines were met within 1.4%, and nine in ten within 7%."}, "notes": ["Strongest means of largest area. Widths aren't calculated, and a narrow line may stand taller.", "Stability away from Γ wasn't calculated.", "The remaining notes are on the crystal's structure and ground state.", "r²SCAN+rVV10 puts Cu's and Ag's filled d levels too high, so such a compound's gap is typically 0.6 to 1.1 eV too narrow, and can close.", "With spin–orbit coupling a gap in r²SCAN+rVV10 is usually too narrow, so it needn't be nearer the real one than the gap without."], "caution": "Some of these results are doubtful; see the notes after them.", "structure": {"cell": {"a": 4.562, "c": 19.532}, "sites": [["Ag", "2a", 0, 0, 0], ["In", "4e", 0, 0, 0.3338], ["Sb", "2c", 0, 0.5, 0.25], ["Te", "4f", 0, 0.5, 0.5804]], "relaxed_in": "r²SCAN+rVV10", "starting_structure": "a calculated one, made by putting other elements into a structure from the Materials Project or the Crystallography Open Database and relaxing it with the learned potential PET-OMat"}, "values": {"lines_allowed_by_symmetry": 10, "strongest_line_cm-1": null, "strongest_line_percent_of_area": null, "strongest_line_efficiency_1e-9_per_cm_per_sr": null, "total_efficiency_1e-9_per_cm_per_sr": null, "lines": [{"frequency_cm-1": 27, "symmetry": "E", "area_percent_of_strongest": null, "kinetic_energy_and_motion": "Ag 39%, Te 30%, In 18%"}, {"frequency_cm-1": 38, "symmetry": "E", "area_percent_of_strongest": null, "kinetic_energy_and_motion": "In 56%, Te 27%, Sb 16%"}, {"frequency_cm-1": 92, "symmetry": "B2", "area_percent_of_strongest": null, "kinetic_energy_and_motion": "Ag 73%, Sb 17%"}, {"frequency_cm-1": 96, "symmetry": "A1", "area_percent_of_strongest": null, "kinetic_energy_and_motion": "Te 66%, In 34%"}, {"frequency_cm-1": 132, "symmetry": "E", "area_percent_of_strongest": null, "kinetic_energy_and_motion": "Te 54%, Ag 44%; stretches Ag–Te"}, {"frequency_cm-1": 135, "symmetry": "B2", "area_percent_of_strongest": null, "kinetic_energy_and_motion": "Te 58%, Sb 27%"}, {"frequency_cm-1": 154, "symmetry": "E", "area_percent_of_strongest": null, "kinetic_energy_and_motion": "Te 52%, In 47%"}, {"frequency_cm-1": 176, "symmetry": "A1", "area_percent_of_strongest": null, "kinetic_energy_and_motion": "In 66%, Te 34%"}, {"frequency_cm-1": 179, "symmetry": "E", "area_percent_of_strongest": null, "kinetic_energy_and_motion": "Sb 54%, In 46%; stretches In–Sb"}, {"frequency_cm-1": 181, "symmetry": "B2", "area_percent_of_strongest": null, "kinetic_energy_and_motion": "In 54%, Sb 39%; stretches In–Sb"}], "optical_modes_by_where_symmetry_allows_them": {"Raman": "2A1", "Raman and infrared": "3B2 + 5E"}, "mean_electronic_permittivity": null}, "ground_state": {"method": "r²SCAN+rVV10", "program": "dft", "energy_above_hull_meV_per_atom": 17, "magnetic_order": "none"}, "notes_on_the_results": {"notes": ["In r²SCAN+rVV10 the crystal has almost no gap, so any laser would be in resonance.", "In r²SCAN+rVV10 the least direct gap is only 0.12 eV, which is too small for us to rely on the response to a field.", "In r²SCAN+rVV10 the least direct gap is only 0.12 eV, which is too small for us to rely on a response of third order. So the lines' areas, the permittivity and any longitudinal frequency are unsettled, and nothing that rests on them counts as a value.", "Its lines under 50 cm⁻¹ aren't counted among the strongest, in the shares or in the efficiencies. They lie close to the laser's own line, and their areas go nearly as the inverse square of an unsure frequency. As calculated, and in percent of the strongest line above 50 cm⁻¹, those areas are 15 at 27 and 2 at 38 cm⁻¹.", "By the unsettled areas, the line of largest area above 50 cm⁻¹, at 96 cm⁻¹ and of symmetry A1, has an efficiency of 149093 × 10⁻⁹ per cm and steradian, and 78% of the area of all the transverse lines above 50 cm⁻¹. Together, they have 190990 in the same unit.", "With a least direct gap of only 0.12 eV in r²SCAN+rVV10, the Raman strengths are rough, and in our test a gap of 1.2 eV gave ZnO the wrong strongest line. They grow fast as a gap narrows, so any error in the gap shows in them, and a laser of 2.33 eV that is near the real gap, or above it, gives other strengths, by resonance.", "Polar modes are given at their transverse frequencies, with only the Raman area that is scattered within about 15 cm⁻¹ of those. Their longitudinal and oblique waves scatter at other frequencies, up to 189 cm⁻¹, and are left out of the lines, the total and the shares.", "Spin–orbit coupling, which this spectrum leaves out, closes the crystal's calculated gap, and if it closes the real one these values don't hold."]}, "run_times": {"this_property": ["r²SCAN+rVV10 finite-difference Γ-point phonons with their ground state, 2 runs (6 atoms): 56 s (243 k-points) and 2.2 min (800 k-points) on 16 vCPUs (AMD EPYC).", "r²SCAN DFPT permittivity and Born charges with their ground state (6 atoms, 243 k-points, 1,125-point k-mesh for the density and further k-points of its own for the field's response): 56 s on 16 vCPUs (AMD EPYC).", "r²SCAN DFPT Raman tensors and χ⁽²⁾ with their ground state (6 atoms, 5×5×5 k-mesh, 10×10×10 k-mesh for the density and further k-points of its own for the field's response): 12 min on 16 vCPUs (AMD EPYC).", "Together these used 4.2 vCPU-hours."]}}